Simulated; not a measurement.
{"formula": "V2B3", "space_group": "Cmcm", "property": "relaxed structure and formation energy", "method": {"name": "r²SCAN", "program": "dft", "known_error": "On alloys and other crystals with few anions or none in our tests, it missed measured formation enthalpies by 0.05 eV per atom and volumes by 1.5% on average."}, "notes": ["A learned potential took the relaxation's first steps, and DFT finished it. No distortion of lower symmetry was looked for, except any that an order of spins or orbitals brings, so the crystal may be unstable against one.", "The hull is built from a list of measured and predicted phases of these elements, in the same method. Most of those were relaxed by a learned potential and then loosely by DFT, which in a few left the potential's cell as it was.", "In our tests the cohesive energies of 22 transition metals missed by 0.4 eV per atom on average, and a compound carries its elements' errors in proportion.", "The states at the Fermi level are averaged over about 0.1 eV.", "A label such as V1 counts that element's sites, in the structure's order.", "The formation energy is relative to bcc V and α-rhombohedral B.", "Our list of phases has no other structure of this formula, so none was compared."], "structure": {"cell": {"a": 3.022, "b": 18.337, "c": 2.97}, "sites": [["V", "4c", 0, 0.0706, 0.25], ["V", "4c", 0, 0.7949, 0.25], ["B", "4c", 0, 0.3823, 0.25], ["B", "4c", 0, 0.4764, 0.25], ["B", "4c", 0, 0.669, 0.25]], "relaxed_in": "r²SCAN", "before_relaxation": {"source": "a measured one from the Crystallography Open Database", "space_group": "Cmcm", "cell": {"a": 3.06, "b": 18.429, "c": 2.984}, "sites": [["V", "4c", 0, 0.0706, 0.25], ["V", "4c", 0, 0.795, 0.25], ["B", "4c", 0, 0.3822, 0.25], ["B", "4c", 0, 0.4765, 0.25], ["B", "4c", 0, 0.6686, 0.25]]}}, "values": {"formation_energy_eV_per_atom": -0.848, "energy_above_hull_meV_per_atom": 0, "cohesive_energy_eV_per_atom": 6.43, "band_gap_eV": 0.0, "states_at_fermi_level_per_eV_per_atom": 0.39, "unenhanced_sommerfeld_coefficient_mJ_per_K2_per_mol_of_atoms": 0.91, "density_g_per_cm3": 5.42, "volume_Å3_per_atom": 8.23, "magnetic_order": "none", "dimensions_of_bonding": 3, "is_polar": false, "nearest_neighbours_Å": {"B–B": 1.72, "V–B": 2.2}, "neighbours": {"V1": "12 B (8 at 2.29, 2 at 2.30 and 2 at 2.35 Å) and 8 V at 2.88 to 3.02 Å", "V2": "7 B (2 at 2.20, 4 at 2.22 and 1 at 2.31 Å) and 10 V at 2.68 to 3.02 Å", "B1": "3 B (1 at 1.73 and 2 at 1.76 Å) and 6 V (2 at 2.20 and 4 at 2.29 Å)", "B2": "3 B (2 at 1.72 and 1 at 1.73 Å) and 6 V (4 at 2.29 and 2 at 2.30 Å)", "B3": "2 B at 1.76 Å (115° apart) and 7 V (4 at 2.22, 1 at 2.31 and 2 at 2.35 Å)"}, "lowest_mixture_of_other_formulas": [{"formula": "V3B4", "space_group": "Immm", "share_of_atoms": 0.7, "formation_energy_eV_per_atom": -0.875, "structure_is_from": "the Materials Project"}, {"formula": "VB2", "space_group": "P6/mmm", "share_of_atoms": 0.3, "formation_energy_eV_per_atom": -0.774, "structure_is_from": "the Materials Project"}], "energy_above_that_mixture_meV_per_atom": -3}, "measured": ["Measured at an unlisted temperature: a = 3.060 Å, b = 18.429 Å and c = 2.984 Å (Yu et al., Journal of Alloys and Compounds, 1995; COD 1510956). The relaxed volume is 2.2% smaller. In the measured cell, the relaxed fractional coordinates put every atom within 0.01 Å of its measured place.", "Measured: formation enthalpy -82.5 kcal/mol (298 K).", "Measured: formation enthalpy -345.18 kJ/mol, or -0.71551 eV/atom (298 K).", "Measured: volume 8.41 Å³/atom (diffraction)."], "notes_on_the_results": {"notes": ["The relaxed crystal is itself among the listed phases, one from the Materials Project, and the Materials Project or the COD lists a sample in its space group.", "No lower state came from starting with parallel or opposed spins."]}, "run_times": {"relaxation_and_ground_state": ["r²SCAN single point, 9 runs (10 atoms): from 9 s (480 k-points, light settings) to 2.7 min (384 k-points, spin-polarised, light settings) on 4 vCPUs, summing to 6.8 min.", "r²SCAN single point, 4 runs (20 atoms, spin-polarised, light settings): from 16 s to 55 s (both of those: 196 k-points) on 16 vCPUs (AMD EPYC), summing to 2.1 min.", "r²SCAN relaxation (10 atoms, 528 k-points, 5 steps): 7 s on 16 vCPUs (AMD EPYC).", "r²SCAN single point with band energies (10 atoms, 640 k-points, bands at 434 k-points): 6 s on 16 vCPUs (AMD EPYC).", "Together these used 65 vCPU-minutes."]}}